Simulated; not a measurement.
{"formula": "La7As5Te", "space_group": "Cmcm", "property": "Bader charges", "method": {"name": "r²SCAN+rVV10, with Bader's analysis of the density", "program": "our DFT code", "known_error": "In our tests on over 100 crystals, our DFT code's and VASP's mean charges of an element differed by 0.01 e in the median, and by about 0.3 e at most, in perchlorates, where our DFT code's match a calculation with all the electrons."}, "notes": ["Sites are numbered by element in the order of the structure's list, and are given only where an element's atoms differ by 0.05 e or more.", "A Bader charge is not an oxidation state: in a salt it's usually smaller, and in an alloy it also counts how the atoms share the space.", "Our own script averages the atoms' charges, and gives any maximum of the density on a bond between two like atoms of a non-metal or metalloid to those atoms.", "Electrons between the atoms, as in an electride, count as an atom's unless the density has a maximum there.", "The values leave out spin–orbit coupling.", "The remaining notes are on the crystal's structure and ground state.", "r²SCAN+rVV10 can give a metal moments that are too large, or that the real one lacks, and can choose the wrong order."], "caution": "The crystal's structure or ground state is in some doubt; see the notes after the results.", "values": {"mean_charges_e": {"La": 1.47, "As": -1.77, "Te": -1.49}, "charges_of_unlike_sites_e": {"La1": 1.29, "La2": 1.57, "La3": 1.34, "La4": 1.61, "As1": -1.72, "As2": -1.76, "As3": -1.79}, "mean_basin_volumes_Å3": {"La": 25.7, "As": 35.5, "Te": 46.6}}, "structure": {"cell": {"a": 4.36, "b": 14.439, "c": 25.665}, "sites": [["La", "4c", 0, 0.4675, 0.25], ["La", "8f", 0, 0.0892, 0.6047], ["La", "8f", 0, 0.1763, 0.1737], ["La", "8f", 0, 0.363, 0.5348], ["As", "4a", 0, 0, 0], ["As", "8f", 0, 0.273, 0.0736], ["As", "8f", 0, 0.455, 0.6436], ["Te", "4c", 0, 0.7996, 0.25]], "relaxed_in": "r²SCAN+rVV10", "starting_structure": "a calculated one from the Alexandria database"}, "ground_state": {"method": "r²SCAN+rVV10", "program": "our DFT code", "energy_above_hull_meV_per_atom": 39, "magnetic_order": "ferromagnetic", "kind_of_order_is_decided_in_this_method": false}, "notes_on_the_results": {"notes": ["The remaining notes are on the crystal's structure and ground state.", "The magnetic order is undecided, since a rougher run with opposed spins, which are slight within the atomic spheres, ended near or below parallel spins and wasn't followed up."]}, "run_times": {"this_property": ["Our DFT code, r²SCAN+rVV10 single point with Bader charges (26 atoms, 160 k-points, spin-polarised): 5.2 min on 16 vCPUs (Intel Xeon)."]}}